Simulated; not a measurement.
{"formula": "Mg4Ag2Al", "space_group": "R-3m", "property": "orbital make-up of the electronic states", "method": {"name": "r²SCAN, with Löwdin's projections of the states", "program": "our DFT code", "known_error": "In our tests on 61 crystals, our DFT code and VASP agreed within 0.05 eV on a centre and 1 point on a share nine times in ten, but another choice of orbitals often changes a share by 10 to 60% of itself, and typically moves a centre by 0.1 eV, or by 0.3 for an early metal's d and 0.7 for a metal's p."}, "notes": ["Our DFT code projects the states on free atoms' orbitals, made orthogonal by Löwdin's method, and our own script averages over energy, so counts and shares are approximate.", "A shell's centre is the mean energy of the middle 80% of its filled states, over all its element's atoms, and its marks are the means around their 10% and 90% points. Its count includes its share of the bonds, so a formally empty shell has one too.", "Energies are from the Fermi level, and states are counted down to −12 eV, or −17 for Al 3p. A shell may have gaps between its marks, so its centre is a mean and needn't be a level. Weight in a distant band can pull a mark far out, and the centre too.", "Densities of states are of both spins, and are converged to about 5%, except beside narrow peaks and in dips. Those at the Fermi level are averaged over about 0.1 eV, so beside a steep edge they take in its tail."], "caution": "Some of these results are doubtful; see the notes after them.", "values": {"filled_shells": {"Ag 4d": {"electrons_per_atom": 9.9, "centre_eV": -5.69, "lower_mark_eV": -6.1, "upper_mark_eV": -5.2}, "Al 3p": {"electrons_per_atom": 3.5, "centre_eV": -2.92, "lower_mark_eV": -6.1, "upper_mark_eV": -0.8}}, "states_at_the_fermi_level_per_eV_per_atom": 0.32, "mean_states_per_eV_per_atom_in_ranges_from_the_fermi_level": {"−1.5 to 0 eV": 0.3, "−0.3 to 0 eV": 0.3, "0 to 0.3 eV": 0.35, "0 to 1.5 eV": 0.34}, "shares_at_the_fermi_level_percent": {"Al 3p": 18, "Ag 4d": 2, "the rest": 80}, "states_at_the_fermi_level_per_eV_per_atom_of_its_element": {"Ag 4d": 0.027, "Al 3p": 0.39}}, "structure": {"cell": {"a": 4.651, "c": 22.248}, "sites": [["Mg", "6c", 0, 0, 0.1309], ["Mg", "6c", 0, 0, 0.3858], ["Ag", "6c", 0, 0, 0.2562], ["Al", "3a", 0, 0, 0]], "relaxed_in": "r²SCAN", "starting_structure": "a calculated one from the Alexandria database"}, "ground_state": {"method": "r²SCAN", "program": "our DFT code", "energy_above_hull_meV_per_atom": 82, "magnetic_order": "none"}, "notes_on_the_results": {"notes": ["Within 1.5 eV of the Fermi level the density of states, per eV and atom and averaged over about 0.1 eV, is highest (0.37) at the lower end of that range. Within 1.5 eV of the Fermi level it is lowest (0.27) at −0.70 eV.", "The rest of the states lies in shells that aren't named, such as most elements' outer s, or in no orbital, as between the atoms. At the Fermi level it is so large that the named shells are a poor description. Most metals' empty p shells aren't projected on, so their neighbours' counts and shares take in part of that weight."]}, "run_times": {"this_property": ["Our DFT code, r²SCAN single point with density of states (7 atoms, 9×9×9 k-mesh, 17×17×17 k-mesh for the density of states): 14 s on 16 vCPUs (AMD EPYC)."]}}